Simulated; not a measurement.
{"compound": "Al2Co(acac)4(OiPr)4", "formula": "C32H56Al2CoO12", "g_per_mol": 745.7, "ligands_with_charges_guessed_from_their_bond_lengths": {"acac": "CC(=O)C=C(C)[O-], bound by 2 O", "OiPr": "CC(C)[O-], bound by 1 O to 2 metal atoms"}, "crystal": "The start is a measured structure (at 295 K, Kessler et al., 2003, doi:10.1039/b206662a; COD 7012004). As it's used here, it's in C2/c and is made of molecules, with 2 C32H56Al2CoO12 in a primitive cell.", "method": "Plane-wave PAW DFT in VASP 6.6.1, at 520 eV, without spin–orbit coupling. rev-vdW-DF2 relaxed the crystal, with its cell and in its starting symmetry unless a mode at Γ proved clearly unstable, and the free molecule. r²SCAN-D4, r²SCAN+rVV10 and, in all but the dearest crystals, PBE0-D4 are single points on those structures. The compound is taken to stay this crystal and to evaporate whole: melting, other crystal forms, the loss of a ligand and decomposition weren't calculated, so a value doesn't show that it can be sublimed. Each molecule is in a cube that keeps it over 9 Å from its images, with a dipole correction. The crystal's k-mesh is 2×2×1 for its energies, in a primitive cell of 11.5×11.5×14.4 Å, and repeats over at least 10.5 Å for its relaxation. PBE0's exact exchange is cut off at 7 Å in both phases. No larger or smaller molecule was tried in the vapour. Its vibrations weren't calculated, so it has no vapour pressure, and the crystal's stability is untested.", "known_errors": ["In a check against measurements, rev-vdW-DF2 met our marks for enthalpies and temperatures, but missed our mark for changes between like compounds. They're mostly halides, carbonyls, cyclopentadienyls and β-diketonates, with no amide or alkoxide. Some vibrations, single points and gases' shapes were redone after its first scores.", "On 69 measured crystals the enthalpy's mean error was 13% in rev-vdW-DF2, 13% in r²SCAN-D4, 19% in r²SCAN+rVV10 and 11% in PBE0-D4, with biases of +8%, +3%, +17% and +3%. Part of that is the measurements', as two of one compound differ by 13% on average, in the 39 that have several. In rev-vdW-DF2 the change between 92 like pairs was off by 14 kJ/mol (81% of its mean size), with the right sign in 40 of the 53 changes of 10 kJ/mol or more.", "On 29, the kelvins at which a measured pressure is reached were off by 8%, 12%, 8% and 12%, in that order of methods, and the pressures by a mean 1.0, 1.6, 1.0 and 1.7 powers of ten. For the 16 metal-organics, hypothetical packings included, log10 of the calculated pressure over the measured one averaged +1.2, +1.9, +0.1 and +2.4, and 9 M(acac)3's entropies of sublimation were 12 to 20% too high, which r²SCAN+rVV10's high enthalpies offset.", "Hypothetical packings were off by 24% in 25 enthalpies and 15% in 6 temperatures, in rev-vdW-DF2. The worst temperature, ZrBr4's, was off by -44%.", "A second DFT program, our DFT code, repeated 44 early crystals' static energies on the same structures. It differed by a mean 1.5% in r²SCAN+rVV10, but was always lower in rev-vdW-DF2: by 4 to 7% for compounds with carbon, and by up to 18% for halides.", "In small crystals, 680 eV (six tested) or finer grids (five) moved the static energies by 0.6% at most. Another 3 Å on the least vacuum and the mesh's least repeat (eleven) moved them by up to 0.3%, or 2% in SbI3. A larger cell for the vibrations moved six crystals' entropies by up to 1.6%, and their lowest optical modes by up to 7%, but in 39 whose first cell had forces of over 0.04 eV/Å it moved the entropy by up to 6%, and in 17 of those a low mode by 10 to 58%. ", "For a random 30 early molecules of over 35 atoms, a longer search of the gas's shapes, from another seed, gained at most 0.6 kJ/mol (0.3% of the static energy). "], "spin": {"net_unpaired_electrons": "3", "about": "The lowest that was found in r²SCAN, for the molecule in its starting shape. It's held in both phases, with the crystal's molecules parallel. The others may differ in a metal's own spin, and so needn't be a ladder of couplings.", "others_in_kJ_per_mol_above_it": {"1": 83, "5": 288}}, "sublimation": [{"change": "Al2Co(acac)4(OiPr)4, crystal → Al2Co(acac)4(OiPr)4, gas", "static_energy_kJ_per_mol": {"rev-vdW-DF2": 193.0, "r²SCAN-D4": 170.6, "r²SCAN+rVV10": 199.2, "PBE0-D4": 161.0, "range": "38.2 kJ/mol, 21% of their mean size"}, "enthalpy_at_298_K_kJ_per_mol_guessed_as_2RT_less": {"rev-vdW-DF2": 188.0, "r²SCAN-D4": 165.7, "r²SCAN+rVV10": 194.3, "PBE0-D4": 156.0, "range": "38.3 kJ/mol, 22% of their mean size"}}], "parts_of_the_first_static_energy_kJ_per_mol": {"parting_the_rigid_molecules_in_rev-vdW-DF2": 201.3, "their_relaxing_in_the_gas_in_rev-vdW-DF2": -8.4, "the_D4_term_of_r²SCAN-D4": 126.4, "the_D4_term_of_PBE0-D4": 198.2}, "in_rev-vdW-DF2": {"mean_bonds_Å": {"measured": {"Al–O": 1.882, "Co–O": 1.942}, "relaxed_crystal": {"Al–O": 1.899, "Co–O": 1.952}, "gas": {"Al–O": 1.9, "Co–O": 1.953}}, "crystal": {"density_g_per_cm3": 1.314, "short_contacts_between_molecules_Å": {"H···H": 2.12, "C···C": 3.36, "C···H": 2.8}, "space_group": "Ccce", "hall_symbol": "C 2 2 -1ac", "cell_Å_and_degrees": [15.042, 17.358, 14.433, 90.0, 90.0, 90.0], "fractional_sites": "Co 0.5000 0.5000 0.5000; Al 0.5000 0.5000 0.7050; O 0.4200 0.5855 0.7087; O 0.5713 0.5464 0.7992; O 0.4378 0.4555 0.6059; C 0.4824 0.6557 0.8342; C 0.4193 0.6434 0.7636; C 0.5550 0.6064 0.8489; C 0.8463 0.2010 0.7478; C 0.6196 0.6217 0.9263; C 0.7786 0.9446 0.6238; C 0.8647 0.8536 0.5197; C 0.3658 0.4017 0.6083; H 0.4751 0.7064 0.8783; H 0.7838 0.1704 0.7328; H 0.8628 0.2361 0.6864; H 0.8373 0.2399 0.8071; H 0.6882 0.6159 0.9004; H 0.6110 0.5777 0.9808; H 0.6102 0.6787 0.9580; H 0.7213 0.9050 0.6231; H 0.2797 0.4751 0.6905; H 0.2687 0.4874 0.5686; H 0.8568 0.8903 0.4579; H 0.8095 0.8117 0.5215; H 0.9276 0.8216 0.5119; H 0.8776 0.8627 0.6679"}, "gas": {"Al2Co(acac)4(OiPr)4": {"search": "The learned potential OrbMol-v2 relaxed 40 shaken starts, with any groups turned, and no other isomer tried. DFT relaxed the shape that it has in the crystal's start, and the potential's lowest. They ended within 0.3 kJ/mol.", "ligand_atoms_at_bonding_distance": "Co has 4 O; Al has 6 O (×2)", "dipole_D": 0.0, "structure_Å": "Co 0.000 0.000 0.000; Al 2.162 1.312 -1.531; Al -2.162 -1.312 1.531; O 3.275 1.474 0.022; O 2.577 3.113 -2.012; O 1.169 1.222 -3.168; O 3.724 0.710 -2.451; O -2.310 -2.081 3.273; O -2.801 0.360 2.219; O -3.991 -1.743 1.189; O -1.643 -3.056 0.928; O 1.614 -0.405 -1.023; O 0.625 1.763 -0.563; O -0.375 -0.796 1.743; O -1.864 -0.562 -0.158; C 4.182 3.637 -0.342; C 2.912 0.667 -4.681; C -3.313 -0.278 4.447; C -3.780 -4.026 0.576; C 4.055 2.428 0.367; C 3.429 3.923 -1.490; C 1.580 0.991 -4.358; C 3.914 0.533 -3.710; C -2.826 -1.588 4.343; C -3.262 0.639 3.380; C -4.518 -2.868 0.857; C -2.373 -4.058 0.611; C 4.853 2.196 1.622; C 3.571 5.249 -2.187; C 0.535 1.073 -5.438; C 5.313 0.141 -4.104; C -2.864 -2.514 5.529; C -3.756 2.049 3.564; C -6.020 -2.876 0.762; C -1.632 -5.318 0.251; C 3.424 -1.941 -0.528; C 1.138 -2.773 -1.217; C -0.799 2.979 0.976; C -0.621 3.642 -1.457; C 0.965 -2.313 3.081; C 1.600 0.119 2.809; C -1.939 -0.325 -2.569; C -3.768 0.612 -1.096; C 2.181 -1.672 -1.374; C 0.107 3.060 -0.247; C 0.456 -0.883 2.907; C -2.744 -0.505 -1.287; H 4.874 4.391 0.029; H 3.168 0.488 -5.725; H -3.726 0.052 5.400; H -4.316 -4.932 0.295; H 5.460 1.285 1.500; H 4.162 2.008 2.460; H 5.507 3.042 1.869; H 3.850 5.079 -3.238; H 4.315 5.899 -1.710; H 2.593 5.758 -2.195; H -0.269 0.354 -5.216; H 0.942 0.871 -6.436; H 0.079 2.076 -5.422; H 5.581 -0.798 -3.594; H 6.018 0.909 -3.750; H 5.425 0.011 -5.188; H -1.837 -2.831 5.772; H -3.422 -3.424 5.260; H -3.321 -2.051 6.412; H -4.545 2.254 2.824; H -2.932 2.750 3.354; H -4.143 2.232 4.574; H -6.445 -2.563 1.728; H -6.419 -3.859 0.486; H -6.338 -2.129 0.017; H -0.961 -5.112 -0.597; H -2.305 -6.145 -0.007; H -0.993 -5.614 1.098; H 3.899 -2.889 -0.829; H 4.151 -1.125 -0.643; H 3.148 -2.013 0.537; H 0.776 -2.828 -0.177; H 1.571 -3.749 -1.490; H 0.269 -2.585 -1.865; H -0.246 2.599 1.849; H -1.647 2.299 0.794; H -1.195 3.977 1.224; H 0.047 3.672 -2.329; H -0.976 4.663 -1.242; H -1.494 3.017 -1.708; H 1.560 -2.402 4.004; H 0.123 -3.017 3.129; H 1.604 -2.592 2.227; H 2.221 -0.077 1.921; H 2.238 0.057 3.706; H 1.215 1.148 2.728; H -1.237 -1.161 -2.712; H -1.350 0.606 -2.537; H -2.614 -0.285 -3.439; H -4.320 0.470 -0.156; H -4.484 0.628 -1.934; H -3.258 1.589 -1.056; H 2.482 -1.619 -2.440; H 0.971 3.714 -0.005; H -0.171 -0.621 3.784; H -3.282 -1.474 -1.339"}}}, "run_times": ["r²SCAN single point on a molecule, to choose its spin, in VASP, 3 runs (103 atoms): 520 to 3,134 s each on 32 vCPUs (AMD EPYC, Intel Xeon).", "rev-vdW-DF2 relaxation of a crystal and its cell in VASP (206 atoms): 2,450 s on 32 vCPUs (Intel Xeon).", "single points on a crystal, up to r²SCAN+rVV10, in VASP (206 atoms): 3,304 s on 32 vCPUs (AMD EPYC).", "single points on a crystal, up to PBE0, in VASP (206 atoms): 21,957 s on 32 vCPUs (Intel Xeon).", "rev-vdW-DF2 single point on a molecule in its crystal's shape, in VASP (103 atoms): 12,846 s on 32 vCPUs (AMD EPYC).", "a search of a molecule's shapes, with the learned potential OrbMol-v2 (103 atoms): 1,054 s on 8 vCPUs (AMD EPYC).", "rev-vdW-DF2 relaxation of a molecule in VASP, 2 runs (103 atoms): 10,217 to 20,522 s each on 32 vCPUs (Intel Xeon).", "single points on a molecule, up to r²SCAN+rVV10, in VASP (103 atoms): 14,402 s on 32 vCPUs (Intel Xeon).", "single points on a molecule, up to PBE0, in VASP (103 atoms): 15,928 s on 32 vCPUs (Intel Xeon)."]}